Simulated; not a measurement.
{"material": "amorphous Al₀.₉Y₀.₁O₀.₉₁N₀.₃₉ on GaN", "family": "amorphous insulators on GaN and silicon carbide", "design": {"channel": "GaN", "host": "Al", "guest": "Y", "share": 0.1, "nitrogen": 0.3}, "what": "one periodic stack of amorphous Al₀.₉Y₀.₁O₀.₉₁N₀.₃₉ and GaN(0001), with two interfaces", "formula": "Al54Ga120Y6H18N146O60", "method": "Quenched from the melt with the learned potential PET-MAD, and partly relaxed in r²SCAN with the channel's inner planes held. The barriers use this stack's line-up, HSE06 edges for the channel, and dielectric-dependent PBE0 edges for the vibrating glass. The channel is two mirrored halves, whose backs are capped with hydrogen and face each other across a gap.", "check_against_measurements": {"summary": "Barriers for holes were compared with 18 photoemission values from three groups, mostly of simple oxides on GaN. A change of insulator within one group's values was 0.63 eV off, against 1.03 eV for predicting no change, but among the metal oxides alone it was hardly better than predicting no change. Barriers for electrons failed the same check (1.6 eV off, no better than no change), and oxynitrides, the interface's own dipole and the other properties are unchecked.", "properties": {"barrier for holes": {"bar": "missed, with an error in a change of 0.63 eV, where 0.5 was allowed and predicting no change gives 1.03", "least_change_taken_as_resolved": "0.65 eV"}}, "failed": {"barrier for electrons": "an error in a change of 1.63 eV, against a bar of 0.50 and 1.60 for predicting no change"}}, "known_limit": "Against 12 measured cases on GaN and SiC, ten of this method's conduction edges were within about 0.8 eV, as often high as low. MgO's was about 3 eV too low, and that of an oxide of Al and Ti 1.5 eV too high. So a change in the barrier for electrons between insulators was no better than predicting none.", "caveats": ["By our own rule, a cell is partly crystallised if its cations' strongest Bragg peak is over half a perfect crystal's. Glassy ones have 0.15 to 0.4 of it, and some lie between.", "The hybrid's gaps of these glasses can miss those of real films by about 2 eV either way. Silica's is 9.9 eV against a measured 8.9 (Afanas'ev and Stesmans, 2000), and MgO's barriers on GaN are 2.3 eV for holes and 0.1 for electrons, against a measured 1.2 and 2.8 (Supardan and colleagues, 2019)."], "against_photoemission": "This very pair wasn't compared. In the check's Al₂O₃ on GaN, the insulator's conduction edge over the channel's valence edge is 0.13 eV above the median of 3 series of measurements (whose values span 0.8 eV), and the barrier for holes is within 0.1 eV of the median of 2 series of measurements (whose values span 0.8 eV). Nitrogen moves the valence edge, and this design may miss by another amount.", "quench_ps": 13.8, "partly_crystallised": false, "strongest_bragg_peak_of_the_cations": 0.259, "barriers_ev": {"electrons": 1.077, "holes": 1.017}, "r2scan_gap_at_one_k_point_ev": 1.48, "largest_force_left_ev_angstrom": 0.071, "structure_from_learned_potential": {"lattice_angstrom": [[9.567, 5.524, 0.0], [-9.567, 5.524, 0.0], [0.0, 0.0, 47.344]], "sites_fractional": [["Ga", 0.9918, 0.4932, 0.5914], ["Ga", 0.1713, 0.8312, 0.5921], ["Ga", 0.9925, 0.9972, 0.5903], ["Ga", 0.1626, 0.3314, 0.5947], ["Ga", 0.325, 0.6621, 0.5923], ["Ga", 0.3218, 0.1619, 0.5942], ["Ga", 0.4898, 0.4981, 0.5979], ["Ga", 0.665, 0.8329, 0.5941], ["Ga", 0.4962, 0.0045, 0.5929], ["Ga", 0.6587, 0.3376, 0.5916], ["Ga", 0.8344, 0.6668, 0.5926], ["Ga", 0.8304, 0.1647, 0.5901], ["N", 0.1592, 0.6591, 0.5782], ["N", 0.3311, 0.0017, 0.5782], ["N", 0.1594, 0.1661, 0.5788], ["N", 0.3293, 0.4973, 0.5799], ["N", 0.4961, 0.833, 0.5813], ["N", 0.488, 0.3326, 0.5801], ["N", 0.662, 0.6624, 0.5818], ["N", 0.8248, 0.9956, 0.5776], ["N", 0.6648, 0.1706, 0.5794], ["N", 0.8301, 0.5009, 0.5783], ["N", 0.0002, 0.8321, 0.5793], ["N", 0.9986, 0.331, 0.5785], ["Ga", 0.1658, 0.6656, 0.5374], ["Ga", 0.3331, 0.001, 0.5377], ["Ga", 0.1667, 0.1675, 0.5379], ["Ga", 0.3332, 0.4988, 0.5386], ["Ga", 0.4997, 0.8335, 0.5386], ["Ga", 0.4972, 0.3335, 0.5387], ["Ga", 0.6651, 0.6651, 0.539], ["Ga", 0.8321, 0.999, 0.537], ["Ga", 0.6661, 0.1673, 0.5378], ["Ga", 0.8332, 0.5003, 0.5374], ["Ga", 0.0004, 0.8329, 0.5378], ["Ga", 0.0012, 0.3334, 0.5376], ["N", 0.0, 0.5, 0.5243], ["N", 0.1667, 0.8333, 0.5243], ["N", 0.0, 0.0, 0.5243], ["N", 0.1667, 0.3333, 0.5243], ["N", 0.3333, 0.6667, 0.5243], ["N", 0.3333, 0.1667, 0.5243], ["N", 0.5, 0.5, 0.5243], ["N", 0.6667, 0.8333, 0.5243], ["N", 0.5, 0.0, 0.5243], ["N", 0.6667, 0.3333, 0.5243], ["N", 0.8333, 0.6667, 0.5243], ["N", 0.8333, 0.1667, 0.5243], ["Ga", 0.0, 0.5, 0.4829], ["Ga", 0.1667, 0.8333, 0.4829], ["Ga", 0.0, 0.0, 0.4829], ["Ga", 0.1667, 0.3333, 0.4829], ["Ga", 0.3333, 0.6667, 0.4829], ["Ga", 0.3333, 0.1667, 0.4829], ["Ga", 0.5, 0.5, 0.4829], ["Ga", 0.6667, 0.8333, 0.4829], ["Ga", 0.5, 0.0, 0.4829], ["Ga", 0.6667, 0.3333, 0.4829], ["Ga", 0.8333, 0.6667, 0.4829], ["Ga", 0.8333, 0.1667, 0.4829], ["N", 0.1667, 0.6667, 0.4694], ["N", 0.3333, 1.0, 0.4694], ["N", 0.1667, 0.1667, 0.4694], ["N", 0.3333, 0.5, 0.4694], ["N", 0.5, 0.8333, 0.4694], ["N", 0.5, 0.3333, 0.4694], ["N", 0.6667, 0.6667, 0.4694], ["N", 0.8333, 1.0, 0.4694], ["N", 0.6667, 0.1667, 0.4694], ["N", 0.8333, 0.5, 0.4694], ["N", 0.0, 0.8333, 0.4694], ["N", 1.0, 0.3333, 0.4694], ["Ga", 0.1667, 0.6667, 0.4281], ["Ga", 0.3333, 1.0, 0.4281], ["Ga", 0.1667, 0.1667, 0.4281], ["Ga", 0.3333, 0.5, 0.4281], ["Ga", 0.5, 0.8333, 0.4281], ["Ga", 0.5, 0.3333, 0.4281], ["Ga", 0.6667, 0.6667, 0.4281], ["Ga", 0.8333, 1.0, 0.4281], ["Ga", 0.6667, 0.1667, 0.4281], ["Ga", 0.8333, 0.5, 0.4281], ["Ga", 0.0, 0.8333, 0.4281], ["Ga", 1.0, 0.3333, 0.4281], ["N", 0.0, 0.5, 0.4145], ["N", 0.1667, 0.8333, 0.4145], ["N", 0.0, 0.0, 0.4145], ["N", 0.1667, 0.3333, 0.4145], ["N", 0.3333, 0.6667, 0.4145], ["N", 0.3333, 0.1667, 0.4145], ["N", 0.5, 0.5, 0.4145], ["N", 0.6667, 0.8333, 0.4145], ["N", 0.5, 0.0, 0.4145], ["N", 0.6667, 0.3333, 0.4145], ["N", 0.8333, 0.6667, 0.4145], ["N", 0.8333, 0.1667, 0.4145], ["Ga", 0.0, 0.5, 0.3732], ["Ga", 0.1667, 0.8333, 0.3732], ["Ga", 0.0, 0.0, 0.3732], ["Ga", 0.1667, 0.3333, 0.3732], ["Ga", 0.3333, 0.6667, 0.3732], ["Ga", 0.3333, 0.1667, 0.3732], ["Ga", 0.5, 0.5, 0.3732], ["Ga", 0.6667, 0.8333, 0.3732], ["Ga", 0.5, 0.0, 0.3732], ["Ga", 0.6667, 0.3333, 0.3732], ["Ga", 0.8333, 0.6667, 0.3732], ["Ga", 0.8333, 0.1667, 0.3732], ["N", 0.1667, 0.6667, 0.3597], ["N", 0.3333, 1.0, 0.3597], ["N", 0.1667, 0.1667, 0.3597], ["N", 0.3333, 0.5, 0.3597], ["N", 0.5, 0.8333, 0.3597], ["N", 0.5, 0.3333, 0.3597], ["N", 0.6667, 0.6667, 0.3597], ["N", 0.8333, 1.0, 0.3597], ["N", 0.6667, 0.1667, 0.3597], ["N", 0.8333, 0.5, 0.3597], ["N", 0.0, 0.8333, 0.3597], ["N", 1.0, 0.3333, 0.3597], ["H", 0.3333, 1.0, 0.3381], ["H", 0.1667, 0.1667, 0.3381], ["H", 0.3333, 0.5, 0.3381], ["H", 0.5, 0.8333, 0.3381], ["H", 0.6667, 0.6667, 0.3381], ["H", 0.6667, 0.1667, 0.3381], ["H", 0.8333, 0.5, 0.3381], ["H", 0.0, 0.8333, 0.3381], ["H", 1.0, 0.3333, 0.3381], ["Ga", 0.0094, 0.5017, 0.0029], ["Ga", 0.1737, 0.8382, 0.9986], ["Ga", 0.0047, 0.9997, 0.0011], ["Ga", 0.1922, 0.3388, 0.0008], ["Ga", 0.3424, 0.6715, 0.0014], ["Ga", 0.3441, 0.1678, 0.9974], ["Ga", 0.494, 0.4916, 0.0012], ["Ga", 0.6708, 0.8293, 0.9996], ["Ga", 0.5099, 0.9971, 0.9981], ["Ga", 0.6814, 0.3325, 0.0016], ["Ga", 0.837, 0.6623, 0.9976], ["Ga", 0.8485, 0.162, 0.9974], ["N", 0.1748, 0.6727, 0.0133], ["N", 0.3431, 0.0021, 0.0118], ["N", 0.1767, 0.1652, 0.0128], ["N", 0.3397, 0.5088, 0.016], ["N", 0.5064, 0.8349, 0.0141], ["N", 0.5098, 0.3305, 0.0126], ["N", 0.6656, 0.6584, 0.0134], ["N", 0.8378, 0.9984, 0.0143], ["N", 0.678, 0.1612, 0.0121], ["N", 0.8432, 0.5018, 0.0148], ["N", 0.0067, 0.833, 0.0129], ["N", 0.0139, 0.3318, 0.0121], ["Ga", 0.1682, 0.6684, 0.055], ["Ga", 0.3348, 0.0004, 0.0539], ["Ga", 0.1678, 0.1659, 0.0546], ["Ga", 0.3342, 0.5015, 0.0563], ["Ga", 0.5015, 0.8341, 0.0549], ["Ga", 0.501, 0.3327, 0.0546], ["Ga", 0.6668, 0.6658, 0.0543], ["Ga", 0.8333, 1.0, 0.0549], ["Ga", 0.6681, 0.1647, 0.0541], ["Ga", 0.8342, 0.5014, 0.0553], ["Ga", 0.0005, 0.8325, 0.0542], ["Ga", 0.0011, 0.3319, 0.0544], ["N", 0.0, 0.5, 0.0684], ["N", 0.1667, 0.8333, 0.0684], ["N", 0.0, 0.0, 0.0684], ["N", 0.1667, 0.3333, 0.0684], ["N", 0.3333, 0.6667, 0.0684], ["N", 0.3333, 0.1667, 0.0684], ["N", 0.5, 0.5, 0.0684], ["N", 0.6667, 0.8333, 0.0684], ["N", 0.5, 0.0, 0.0684], ["N", 0.6667, 0.3333, 0.0684], ["N", 0.8333, 0.6667, 0.0684], ["N", 0.8333, 0.1667, 0.0684], ["Ga", 0.0, 0.5, 0.1097], ["Ga", 0.1667, 0.8333, 0.1097], ["Ga", 0.0, 0.0, 0.1097], ["Ga", 0.1667, 0.3333, 0.1097], ["Ga", 0.3333, 0.6667, 0.1097], ["Ga", 0.3333, 0.1667, 0.1097], ["Ga", 0.5, 0.5, 0.1097], ["Ga", 0.6667, 0.8333, 0.1097], ["Ga", 0.5, 0.0, 0.1097], ["Ga", 0.6667, 0.3333, 0.1097], ["Ga", 0.8333, 0.6667, 0.1097], ["Ga", 0.8333, 0.1667, 0.1097], ["N", 0.1667, 0.6667, 0.1232], ["N", 0.3333, 1.0, 0.1232], ["N", 0.1667, 0.1667, 0.1232], ["N", 0.3333, 0.5, 0.1232], ["N", 0.5, 0.8333, 0.1232], ["N", 0.5, 0.3333, 0.1232], ["N", 0.6667, 0.6667, 0.1232], ["N", 0.8333, 1.0, 0.1232], ["N", 0.6667, 0.1667, 0.1232], ["N", 0.8333, 0.5, 0.1232], ["N", 0.0, 0.8333, 0.1232], ["N", 1.0, 0.3333, 0.1232], ["Ga", 0.1667, 0.6667, 0.1646], ["Ga", 0.3333, 1.0, 0.1646], ["Ga", 0.1667, 0.1667, 0.1646], ["Ga", 0.3333, 0.5, 0.1646], ["Ga", 0.5, 0.8333, 0.1646], ["Ga", 0.5, 0.3333, 0.1646], ["Ga", 0.6667, 0.6667, 0.1646], ["Ga", 0.8333, 1.0, 0.1646], ["Ga", 0.6667, 0.1667, 0.1646], ["Ga", 0.8333, 0.5, 0.1646], ["Ga", 0.0, 0.8333, 0.1646], ["Ga", 1.0, 0.3333, 0.1646], ["N", 0.0, 0.5, 0.1781], ["N", 0.1667, 0.8333, 0.1781], ["N", 0.0, 0.0, 0.1781], ["N", 0.1667, 0.3333, 0.1781], ["N", 0.3333, 0.6667, 0.1781], ["N", 0.3333, 0.1667, 0.1781], ["N", 0.5, 0.5, 0.1781], ["N", 0.6667, 0.8333, 0.1781], ["N", 0.5, 0.0, 0.1781], ["N", 0.6667, 0.3333, 0.1781], ["N", 0.8333, 0.6667, 0.1781], ["N", 0.8333, 0.1667, 0.1781], ["Ga", 0.0, 0.5, 0.2194], ["Ga", 0.1667, 0.8333, 0.2194], ["Ga", 0.0, 0.0, 0.2194], ["Ga", 0.1667, 0.3333, 0.2194], ["Ga", 0.3333, 0.6667, 0.2194], ["Ga", 0.3333, 0.1667, 0.2194], ["Ga", 0.5, 0.5, 0.2194], ["Ga", 0.6667, 0.8333, 0.2194], ["Ga", 0.5, 0.0, 0.2194], ["Ga", 0.6667, 0.3333, 0.2194], ["Ga", 0.8333, 0.6667, 0.2194], ["Ga", 0.8333, 0.1667, 0.2194], ["N", 0.1667, 0.6667, 0.233], ["N", 0.3333, 1.0, 0.233], ["N", 0.1667, 0.1667, 0.233], ["N", 0.3333, 0.5, 0.233], ["N", 0.5, 0.8333, 0.233], ["N", 0.5, 0.3333, 0.233], ["N", 0.6667, 0.6667, 0.233], ["N", 0.8333, 1.0, 0.233], ["N", 0.6667, 0.1667, 0.233], ["N", 0.8333, 0.5, 0.233], ["N", 0.0, 0.8333, 0.233], ["N", 1.0, 0.3333, 0.233], ["H", 0.3333, 1.0, 0.2545], ["H", 0.1667, 0.1667, 0.2545], ["H", 0.3333, 0.5, 0.2545], ["H", 0.5, 0.8333, 0.2545], ["H", 0.6667, 0.6667, 0.2545], ["H", 0.6667, 0.1667, 0.2545], ["H", 0.8333, 0.5, 0.2545], ["H", 0.0, 0.8333, 0.2545], ["H", 1.0, 0.3333, 0.2545], ["O", 0.3998, 0.014, 0.9047], ["O", 0.8977, 0.9339, 0.9163], ["Y", 0.6164, 0.2857, 0.822], ["Al", 0.3022, 0.7291, 0.7104], ["O", 0.3061, 0.2331, 0.7598], ["Al", 0.9759, 0.312, 0.6461], ["O", 0.7133, 0.6557, 0.9082], ["Al", 0.058, 0.9623, 0.6985], ["O", 0.0563, 0.694, 0.8294], ["O", 0.1615, 0.7457, 0.7268], ["Al", 0.5646, 0.3347, 0.7635], ["O", 0.6561, 0.3878, 0.6286], ["Al", 0.5137, 0.0887, 0.8757], ["Y", 0.6742, 0.6668, 0.6591], ["O", 0.8156, 0.0464, 0.8113], ["N", 0.9056, 0.4855, 0.7208], ["O", 0.17, 0.2212, 0.9254], ["Al", 0.7682, 0.5824, 0.7941], ["O", 0.3452, 0.3759, 0.9721], ["O", 0.288, 0.7446, 0.8638], ["O", 0.0485, 0.4416, 0.8151], ["N", 0.4693, 0.4002, 0.9132], ["O", 0.0323, 0.5082, 0.9632], ["N", 0.0207, 0.6249, 0.6723], ["Al", 0.8806, 0.3506, 0.9488], ["Al", 0.513, 0.8133, 0.9452], ["Al", 0.4143, 0.8202, 0.8349], ["Al", 0.3579, 0.0369, 0.8101], ["Al", 0.1872, 0.1716, 0.8287], ["Al", 0.93, 0.121, 0.7536], ["O", 0.2878, 0.6242, 0.6309], ["Al", 0.8251, 0.8299, 0.9489], ["Al", 0.6845, 0.0475, 0.8357], ["Al", 0.6056, 0.1319, 0.6596], ["N", 0.4966, 0.0222, 0.8316], ["Al", 0.1507, 0.7885, 0.8628], ["N", 0.481, 0.8413, 0.7266], ["Al", 0.798, 0.152, 0.7011], ["Al", 0.3399, 0.2875, 0.94], ["Al", 0.3432, 0.2258, 0.7219], ["N", 0.6857, 0.0315, 0.6732], ["N", 0.8498, 0.3969, 0.9141], ["N", 0.9702, 0.2984, 0.6864], ["N", 0.7753, 0.0279, 0.7319], ["N", 0.2293, 0.5618, 0.6867], ["Al", 0.4427, 0.3505, 0.8743], ["Al", 0.3147, 0.6573, 0.8931], ["O", 0.5729, 0.4708, 0.7859], ["O", 0.5398, 0.5439, 0.862], ["N", 0.9261, 0.7963, 0.7138], ["Al", 0.9524, 0.5075, 0.8332], ["Al", 0.9852, 0.6722, 0.7083], ["N", 0.5041, 0.7538, 0.9062], ["Al", 0.7163, 0.3733, 0.7049], ["Al", 0.1054, 0.2529, 0.6991], ["Al", 0.2058, 0.3126, 0.7706], ["N", 0.967, 0.9798, 0.7674], ["O", 0.5329, 0.3219, 0.7263], ["O", 0.975, 0.0019, 0.6291], ["O", 0.3413, 0.6796, 0.9608], ["Al", 0.6485, 0.8922, 0.8813], ["O", 0.1636, 0.631, 0.913], ["Al", 0.3616, 0.9949, 0.941], ["Al", 0.8804, 0.9309, 0.8047], ["O", 0.2924, 0.2997, 0.6946], ["Al", 0.8562, 0.2726, 0.8869], ["O", 0.961, 0.4464, 0.8669], ["O", 0.6967, 0.2144, 0.7207], ["N", 0.198, 0.822, 0.6307], ["O", 0.3457, 0.7066, 0.8053], ["Al", 0.3144, 0.0007, 0.6501], ["Al", 0.0348, 0.4823, 0.6936], ["Al", 0.8704, 0.8053, 0.7491], ["O", 0.9771, 0.9995, 0.9632], ["O", 0.3557, 0.144, 0.9564], ["N", 0.8269, 0.6686, 0.9589], ["O", 0.8455, 0.1581, 0.6296], ["N", 0.741, 0.7331, 0.809], ["N", 0.108, 0.2379, 0.8031], ["Al", 0.6581, 0.7171, 0.8441], ["O", 0.7279, 0.3385, 0.9644], ["Al", 0.9869, 0.5597, 0.8969], ["Al", 0.171, 0.3079, 0.8924], ["N", 0.4681, 0.5117, 0.6398], ["Y", 0.4694, 0.3211, 0.6583], ["Al", 0.1071, 0.7446, 0.7629], ["O", 0.7933, 0.4993, 0.8241], ["Al", 0.814, 0.4752, 0.6502], ["O", 0.701, 0.4978, 0.6804], ["N", 0.1466, 0.3225, 0.6368], ["O", 0.6996, 0.8472, 0.6332], ["Al", 0.2964, 0.4941, 0.6519], ["Al", 0.9059, 0.4251, 0.7573], ["Al", 0.0365, 0.7717, 0.6498], ["O", 0.7523, 0.4174, 0.7717], ["O", 0.5327, 0.2572, 0.8663], ["O", 0.9007, 0.2012, 0.9565], ["O", 0.9858, 0.228, 0.8973], ["N", 0.6683, 0.8327, 0.9606], ["N", 0.0124, 0.082, 0.6803], ["O", 0.6159, 0.7671, 0.6909], ["O", 0.0329, 0.9764, 0.8257], ["O", 0.4524, 0.1234, 0.6764], ["Al", 0.9824, 0.11, 0.9332], ["Al", 0.6528, 0.8382, 0.7255], ["O", 0.0945, 0.2506, 0.738], ["Al", 0.8733, 0.7919, 0.8933], ["O", 0.8994, 0.2621, 0.7697], ["O", 0.2863, 0.4885, 0.8912], ["O", 0.3482, 0.188, 0.8176], ["N", 0.2896, 0.1457, 0.634], ["Al", 0.2181, 0.6944, 0.6551], ["N", 0.5788, 0.8334, 0.844], ["Y", 0.5244, 0.6441, 0.7838], ["Y", 0.5928, 0.0532, 0.75], ["O", 0.4912, 0.0418, 0.6308], ["O", 0.4923, 0.9651, 0.9575], ["N", 0.2024, 0.9173, 0.783], ["O", 0.2948, 0.4947, 0.7737], ["O", 0.3613, 0.8296, 0.6763], ["O", 0.7401, 0.3049, 0.6701], ["O", 0.2078, 0.8357, 0.9578], ["O", 0.8634, 0.6685, 0.6341], ["Al", 0.1947, 0.5534, 0.7937], ["O", 0.2335, 0.9376, 0.8409], ["O", 0.2506, 0.2557, 0.8644], ["O", 0.0775, 0.5743, 0.7705], ["Y", 0.7046, 0.4794, 0.9321], ["O", 0.924, 0.7042, 0.7717], ["O", 0.1395, 0.9227, 0.6714], ["O", 0.79, 0.2413, 0.8267], ["Al", 0.1786, 0.6637, 0.9495], ["Al", 0.5303, 0.5884, 0.9005], ["Al", 0.1252, 0.1387, 0.6463], ["Al", 0.093, 0.86, 0.8162], ["Al", 0.5351, 0.8714, 0.6846], ["O", 0.7777, 0.8368, 0.8692], ["O", 0.6828, 0.7374, 0.7502], ["O", 0.199, 0.0477, 0.7243], ["N", 0.6915, 0.0872, 0.8773], ["Al", 0.1619, 0.0402, 0.7617], ["N", 1.0, 0.7295, 0.8866], ["Al", 0.9425, 0.2501, 0.8073], ["O", 0.9429, 0.4418, 0.6301], ["O", 0.5161, 0.1666, 0.7798], ["Al", 0.8272, 0.0097, 0.6494]]}, "structure_after_r2scan": {"lattice_angstrom": [[9.567, 5.524, 0.0], [-9.567, 5.524, 0.0], [0.0, 0.0, 47.344]], "sites_fractional": [["Ga", 0.9911, 0.4944, 0.5914], ["Ga", 0.1697, 0.832, 0.592], ["Ga", 0.9925, 0.9987, 0.5901], ["Ga", 0.1624, 0.333, 0.5946], ["Ga", 0.3247, 0.664, 0.5923], ["Ga", 0.3211, 0.1624, 0.5944], ["Ga", 0.4895, 0.5005, 0.5979], ["Ga", 0.6658, 0.8352, 0.5943], ["Ga", 0.4956, 0.0058, 0.5928], ["Ga", 0.6584, 0.3383, 0.5918], ["Ga", 0.8332, 0.6681, 0.5926], ["Ga", 0.8305, 0.1659, 0.5903], ["N", 0.1588, 0.6604, 0.5782], ["N", 0.3302, 0.0024, 0.5782], ["N", 0.1597, 0.1678, 0.5787], ["N", 0.3289, 0.4992, 0.5799], ["N", 0.4963, 0.8345, 0.5814], ["N", 0.4882, 0.3339, 0.5803], ["N", 0.6617, 0.6645, 0.5818], ["N", 0.8248, 0.9973, 0.5776], ["N", 0.6648, 0.1717, 0.5794], ["N", 0.8293, 0.502, 0.5785], ["N", 0.9991, 0.8331, 0.5792], ["N", 0.9982, 0.3324, 0.5785], ["Ga", 0.1657, 0.6658, 0.5375], ["Ga", 0.333, 0.0011, 0.5377], ["Ga", 0.1668, 0.1678, 0.538], ["Ga", 0.3331, 0.4991, 0.5386], ["Ga", 0.4998, 0.8337, 0.5387], ["Ga", 0.497, 0.3336, 0.5389], ["Ga", 0.665, 0.6654, 0.5391], ["Ga", 0.8319, 0.9993, 0.5371], ["Ga", 0.6662, 0.1676, 0.5379], ["Ga", 0.833, 0.5005, 0.5375], ["Ga", 0.0002, 0.833, 0.5379], ["Ga", 0.0012, 0.3336, 0.5376], ["N", 0.0, 0.5, 0.5243], ["N", 0.1667, 0.8333, 0.5243], ["N", 0.0, 0.0, 0.5243], ["N", 0.1667, 0.3333, 0.5243], ["N", 0.3333, 0.6667, 0.5243], ["N", 0.3333, 0.1667, 0.5243], ["N", 0.5, 0.5, 0.5243], ["N", 0.6667, 0.8333, 0.5243], ["N", 0.5, 0.0, 0.5243], ["N", 0.6667, 0.3333, 0.5243], ["N", 0.8333, 0.6667, 0.5243], ["N", 0.8333, 0.1667, 0.5243], ["Ga", 0.0, 0.5, 0.4829], ["Ga", 0.1667, 0.8333, 0.4829], ["Ga", 0.0, 0.0, 0.4829], ["Ga", 0.1667, 0.3333, 0.4829], ["Ga", 0.3333, 0.6667, 0.4829], ["Ga", 0.3333, 0.1667, 0.4829], ["Ga", 0.5, 0.5, 0.4829], ["Ga", 0.6667, 0.8333, 0.4829], ["Ga", 0.5, 0.0, 0.4829], ["Ga", 0.6667, 0.3333, 0.4829], ["Ga", 0.8333, 0.6667, 0.4829], ["Ga", 0.8333, 0.1667, 0.4829], ["N", 0.1667, 0.6667, 0.4694], ["N", 0.3333, 1.0, 0.4694], ["N", 0.1667, 0.1667, 0.4694], ["N", 0.3333, 0.5, 0.4694], ["N", 0.5, 0.8333, 0.4694], ["N", 0.5, 0.3333, 0.4694], ["N", 0.6667, 0.6667, 0.4694], ["N", 0.8333, 1.0, 0.4694], ["N", 0.6667, 0.1667, 0.4694], ["N", 0.8333, 0.5, 0.4694], ["N", 0.0, 0.8333, 0.4694], ["N", 1.0, 0.3333, 0.4694], ["Ga", 0.1667, 0.6667, 0.4281], ["Ga", 0.3333, 1.0, 0.4281], ["Ga", 0.1667, 0.1667, 0.4281], ["Ga", 0.3333, 0.5, 0.4281], ["Ga", 0.5, 0.8333, 0.4281], ["Ga", 0.5, 0.3333, 0.4281], ["Ga", 0.6667, 0.6667, 0.4281], ["Ga", 0.8333, 1.0, 0.4281], ["Ga", 0.6667, 0.1667, 0.4281], ["Ga", 0.8333, 0.5, 0.4281], ["Ga", 0.0, 0.8333, 0.4281], ["Ga", 1.0, 0.3333, 0.4281], ["N", 0.0, 0.5, 0.4145], ["N", 0.1667, 0.8333, 0.4145], ["N", 0.0, 0.0, 0.4145], ["N", 0.1667, 0.3333, 0.4145], ["N", 0.3333, 0.6667, 0.4145], ["N", 0.3333, 0.1667, 0.4145], ["N", 0.5, 0.5, 0.4145], ["N", 0.6667, 0.8333, 0.4145], ["N", 0.5, 0.0, 0.4145], ["N", 0.6667, 0.3333, 0.4145], ["N", 0.8333, 0.6667, 0.4145], ["N", 0.8333, 0.1667, 0.4145], ["Ga", 0.0, 0.5, 0.3732], ["Ga", 0.1667, 0.8333, 0.3732], ["Ga", 0.0, 0.0, 0.3732], ["Ga", 0.1667, 0.3333, 0.3732], ["Ga", 0.3333, 0.6667, 0.3732], ["Ga", 0.3333, 0.1667, 0.3732], ["Ga", 0.5, 0.5, 0.3732], ["Ga", 0.6667, 0.8333, 0.3732], ["Ga", 0.5, 0.0, 0.3732], ["Ga", 0.6667, 0.3333, 0.3732], ["Ga", 0.8333, 0.6667, 0.3732], ["Ga", 0.8333, 0.1667, 0.3732], ["N", 0.1667, 0.6667, 0.3597], ["N", 0.3333, 1.0, 0.3597], ["N", 0.1667, 0.1667, 0.3597], ["N", 0.3333, 0.5, 0.3597], ["N", 0.5, 0.8333, 0.3597], ["N", 0.5, 0.3333, 0.3597], ["N", 0.6667, 0.6667, 0.3597], ["N", 0.8333, 1.0, 0.3597], ["N", 0.6667, 0.1667, 0.3597], ["N", 0.8333, 0.5, 0.3597], ["N", 0.0, 0.8333, 0.3597], ["N", 1.0, 0.3333, 0.3597], ["H", 0.3333, 1.0, 0.3381], ["H", 0.1667, 0.1667, 0.3381], ["H", 0.3333, 0.5, 0.3381], ["H", 0.5, 0.8333, 0.3381], ["H", 0.6667, 0.6667, 0.3381], ["H", 0.6667, 0.1667, 0.3381], ["H", 0.8333, 0.5, 0.3381], ["H", 0.0, 0.8333, 0.3381], ["H", 1.0, 0.3333, 0.3381], ["Ga", 0.0063, 0.501, 0.0029], ["Ga", 0.1712, 0.8383, 0.9987], ["Ga", 0.0013, 0.9995, 0.0008], ["Ga", 0.1897, 0.3393, 0.0006], ["Ga", 0.3391, 0.671, 0.0012], ["Ga", 0.3406, 0.1677, 0.9975], ["Ga", 0.4918, 0.4928, 0.001], ["Ga", 0.6672, 0.8295, 0.9993], ["Ga", 0.5069, 0.9973, 0.9979], ["Ga", 0.678, 0.3328, 0.0016], ["Ga", 0.8346, 0.6626, 0.9975], ["Ga", 0.8454, 0.1624, 0.9974], ["N", 0.1719, 0.6723, 0.0133], ["N", 0.341, 0.0023, 0.0118], ["N", 0.174, 0.1653, 0.0127], ["N", 0.3377, 0.5091, 0.016], ["N", 0.5031, 0.8349, 0.0139], ["N", 0.5066, 0.3309, 0.0125], ["N", 0.6637, 0.6594, 0.0134], ["N", 0.835, 0.9985, 0.0142], ["N", 0.6753, 0.1614, 0.0121], ["N", 0.8407, 0.5014, 0.0148], ["N", 0.0049, 0.8337, 0.0129], ["N", 0.0118, 0.332, 0.0121], ["Ga", 0.1678, 0.6684, 0.0549], ["Ga", 0.3346, 0.0004, 0.0539], ["Ga", 0.1675, 0.1658, 0.0545], ["Ga", 0.334, 0.5016, 0.0562], ["Ga", 0.5011, 0.8341, 0.0547], ["Ga", 0.5007, 0.3328, 0.0545], ["Ga", 0.6664, 0.6659, 0.0542], ["Ga", 0.8328, 1.0, 0.0547], ["Ga", 0.6678, 0.1646, 0.054], ["Ga", 0.8339, 0.5015, 0.0552], ["Ga", 0.0003, 0.8327, 0.0542], ["Ga", 0.001, 0.3319, 0.0543], ["N", 0.0, 0.5, 0.0684], ["N", 0.1667, 0.8333, 0.0684], ["N", 0.0, 0.0, 0.0684], ["N", 0.1667, 0.3333, 0.0684], ["N", 0.3333, 0.6667, 0.0684], ["N", 0.3333, 0.1667, 0.0684], ["N", 0.5, 0.5, 0.0684], ["N", 0.6667, 0.8333, 0.0684], ["N", 0.5, 0.0, 0.0684], ["N", 0.6667, 0.3333, 0.0684], ["N", 0.8333, 0.6667, 0.0684], ["N", 0.8333, 0.1667, 0.0684], ["Ga", 0.0, 0.5, 0.1097], ["Ga", 0.1667, 0.8333, 0.1097], ["Ga", 0.0, 0.0, 0.1097], ["Ga", 0.1667, 0.3333, 0.1097], ["Ga", 0.3333, 0.6667, 0.1097], ["Ga", 0.3333, 0.1667, 0.1097], ["Ga", 0.5, 0.5, 0.1097], ["Ga", 0.6667, 0.8333, 0.1097], ["Ga", 0.5, 0.0, 0.1097], ["Ga", 0.6667, 0.3333, 0.1097], ["Ga", 0.8333, 0.6667, 0.1097], ["Ga", 0.8333, 0.1667, 0.1097], ["N", 0.1667, 0.6667, 0.1232], ["N", 0.3333, 1.0, 0.1232], ["N", 0.1667, 0.1667, 0.1232], ["N", 0.3333, 0.5, 0.1232], ["N", 0.5, 0.8333, 0.1232], ["N", 0.5, 0.3333, 0.1232], ["N", 0.6667, 0.6667, 0.1232], ["N", 0.8333, 1.0, 0.1232], ["N", 0.6667, 0.1667, 0.1232], ["N", 0.8333, 0.5, 0.1232], ["N", 0.0, 0.8333, 0.1232], ["N", 1.0, 0.3333, 0.1232], ["Ga", 0.1667, 0.6667, 0.1646], ["Ga", 0.3333, 1.0, 0.1646], ["Ga", 0.1667, 0.1667, 0.1646], ["Ga", 0.3333, 0.5, 0.1646], ["Ga", 0.5, 0.8333, 0.1646], ["Ga", 0.5, 0.3333, 0.1646], ["Ga", 0.6667, 0.6667, 0.1646], ["Ga", 0.8333, 1.0, 0.1646], ["Ga", 0.6667, 0.1667, 0.1646], ["Ga", 0.8333, 0.5, 0.1646], ["Ga", 0.0, 0.8333, 0.1646], ["Ga", 1.0, 0.3333, 0.1646], ["N", 0.0, 0.5, 0.1781], ["N", 0.1667, 0.8333, 0.1781], ["N", 0.0, 0.0, 0.1781], ["N", 0.1667, 0.3333, 0.1781], ["N", 0.3333, 0.6667, 0.1781], ["N", 0.3333, 0.1667, 0.1781], ["N", 0.5, 0.5, 0.1781], ["N", 0.6667, 0.8333, 0.1781], ["N", 0.5, 0.0, 0.1781], ["N", 0.6667, 0.3333, 0.1781], ["N", 0.8333, 0.6667, 0.1781], ["N", 0.8333, 0.1667, 0.1781], ["Ga", 0.0, 0.5, 0.2194], ["Ga", 0.1667, 0.8333, 0.2194], ["Ga", 0.0, 0.0, 0.2194], ["Ga", 0.1667, 0.3333, 0.2194], ["Ga", 0.3333, 0.6667, 0.2194], ["Ga", 0.3333, 0.1667, 0.2194], ["Ga", 0.5, 0.5, 0.2194], ["Ga", 0.6667, 0.8333, 0.2194], ["Ga", 0.5, 0.0, 0.2194], ["Ga", 0.6667, 0.3333, 0.2194], ["Ga", 0.8333, 0.6667, 0.2194], ["Ga", 0.8333, 0.1667, 0.2194], ["N", 0.1667, 0.6667, 0.233], ["N", 0.3333, 1.0, 0.233], ["N", 0.1667, 0.1667, 0.233], ["N", 0.3333, 0.5, 0.233], ["N", 0.5, 0.8333, 0.233], ["N", 0.5, 0.3333, 0.233], ["N", 0.6667, 0.6667, 0.233], ["N", 0.8333, 1.0, 0.233], ["N", 0.6667, 0.1667, 0.233], ["N", 0.8333, 0.5, 0.233], ["N", 0.0, 0.8333, 0.233], ["N", 1.0, 0.3333, 0.233], ["H", 0.3333, 1.0, 0.2545], ["H", 0.1667, 0.1667, 0.2545], ["H", 0.3333, 0.5, 0.2545], ["H", 0.5, 0.8333, 0.2545], ["H", 0.6667, 0.6667, 0.2545], ["H", 0.6667, 0.1667, 0.2545], ["H", 0.8333, 0.5, 0.2545], ["H", 0.0, 0.8333, 0.2545], ["H", 1.0, 0.3333, 0.2545], ["O", 0.3906, 0.013, 0.9047], ["O", 0.8911, 0.9331, 0.9162], ["Y", 0.6053, 0.2866, 0.8219], ["Al", 0.2923, 0.7408, 0.7101], ["O", 0.2937, 0.2354, 0.7603], ["Al", 0.976, 0.3162, 0.6463], ["O", 0.7043, 0.6574, 0.9089], ["Al", 0.0483, 0.9632, 0.6983], ["O", 0.0449, 0.696, 0.8293], ["O", 0.1484, 0.7512, 0.7266], ["Al", 0.5503, 0.3369, 0.7637], ["O", 0.6545, 0.3827, 0.6293], ["Al", 0.5026, 0.0886, 0.8754], ["Y", 0.6702, 0.6725, 0.6605], ["O", 0.7984, 0.0453, 0.8099], ["N", 0.8962, 0.4885, 0.7209], ["O", 0.1608, 0.2216, 0.9256], ["Al", 0.7551, 0.584, 0.7937], ["O", 0.3415, 0.3776, 0.9717], ["O", 0.2759, 0.7444, 0.8636], ["O", 0.0348, 0.4441, 0.8146], ["N", 0.4598, 0.4015, 0.913], ["O", 0.0252, 0.5074, 0.9631], ["N", 0.0053, 0.6235, 0.6722], ["Al", 0.8728, 0.3502, 0.9486], ["Al", 0.5048, 0.8115, 0.9449], ["Al", 0.4018, 0.8213, 0.8348], ["Al", 0.343, 0.0374, 0.8109], ["Al", 0.1735, 0.173, 0.8289], ["Al", 0.9169, 0.1222, 0.7538], ["O", 0.2874, 0.6305, 0.6308], ["Al", 0.8167, 0.8266, 0.9486], ["Al", 0.6714, 0.0472, 0.8353], ["Al", 0.6052, 0.1409, 0.6586], ["N", 0.4834, 0.0232, 0.8317], ["Al", 0.1383, 0.7886, 0.8628], ["N", 0.4707, 0.8513, 0.726], ["Al", 0.7894, 0.1592, 0.7009], ["Al", 0.3316, 0.2874, 0.9399], ["Al", 0.3304, 0.2288, 0.7226], ["N", 0.6813, 0.0375, 0.6727], ["N", 0.8403, 0.3961, 0.914], ["N", 0.9676, 0.3034, 0.6866], ["N", 0.7659, 0.0317, 0.7311], ["N", 0.2227, 0.5748, 0.6859], ["Al", 0.4312, 0.3512, 0.8744], ["Al", 0.3029, 0.6562, 0.8927], ["O", 0.5592, 0.4743, 0.7855], ["O", 0.5298, 0.5447, 0.8622], ["N", 0.911, 0.7976, 0.7128], ["Al", 0.9403, 0.51, 0.8332], ["Al", 0.9708, 0.6734, 0.7082], ["N", 0.4926, 0.7523, 0.9059], ["Al", 0.7091, 0.3769, 0.705], ["Al", 0.0935, 0.2493, 0.6995], ["Al", 0.1935, 0.3149, 0.7711], ["N", 0.9535, 0.9802, 0.767], ["O", 0.5187, 0.3224, 0.7266], ["O", 0.9753, 0.0053, 0.6286], ["O", 0.3337, 0.6786, 0.9607], ["Al", 0.6361, 0.8923, 0.8808], ["O", 0.1535, 0.6325, 0.9129], ["Al", 0.3548, 0.9948, 0.9411], ["Al", 0.8669, 0.932, 0.8043], ["O", 0.2801, 0.3003, 0.6947], ["Al", 0.8453, 0.2717, 0.8866], ["O", 0.9503, 0.4467, 0.8666], ["O", 0.6877, 0.2192, 0.721], ["N", 0.1914, 0.8228, 0.6308], ["O", 0.3337, 0.7106, 0.8048], ["Al", 0.312, 0.0002, 0.6509], ["Al", 0.0281, 0.487, 0.6941], ["Al", 0.8552, 0.807, 0.7484], ["O", 0.9693, 0.9983, 0.9631], ["O", 0.3487, 0.1438, 0.9563], ["N", 0.8218, 0.6677, 0.959], ["O", 0.8472, 0.162, 0.6297], ["N", 0.7297, 0.7344, 0.8088], ["N", 0.0935, 0.2386, 0.8032], ["Al", 0.6468, 0.7174, 0.844], ["O", 0.72, 0.3379, 0.9642], ["Al", 0.9765, 0.5588, 0.8968], ["Al", 0.1589, 0.3071, 0.8927], ["N", 0.4668, 0.516, 0.6398], ["Y", 0.465, 0.3243, 0.6586], ["Al", 0.0928, 0.747, 0.7629], ["O", 0.7815, 0.5008, 0.8237], ["Al", 0.8141, 0.4798, 0.6508], ["O", 0.6898, 0.4974, 0.6808], ["N", 0.1468, 0.3268, 0.6366], ["O", 0.7013, 0.8513, 0.6335], ["Al", 0.2949, 0.4997, 0.6516], ["Al", 0.8935, 0.4284, 0.7575], ["Al", 0.0305, 0.7746, 0.65], ["O", 0.7385, 0.4194, 0.7714], ["O", 0.5203, 0.257, 0.8662], ["O", 0.8935, 0.2006, 0.9564], ["O", 0.9738, 0.2256, 0.8972], ["N", 0.6592, 0.8278, 0.9603], ["N", 0.0028, 0.0816, 0.6793], ["O", 0.6, 0.7697, 0.6907], ["O", 0.019, 0.9781, 0.8255], ["O", 0.4519, 0.1285, 0.676], ["Al", 0.9737, 0.1081, 0.9333], ["Al", 0.639, 0.8431, 0.7252], ["O", 0.0824, 0.2503, 0.7384], ["Al", 0.8627, 0.7916, 0.8929], ["O", 0.8858, 0.2645, 0.7695], ["O", 0.2706, 0.4869, 0.8908], ["O", 0.3335, 0.1887, 0.8175], ["N", 0.2869, 0.1462, 0.6342], ["Al", 0.2131, 0.6969, 0.6551], ["N", 0.5667, 0.8337, 0.8435], ["Y", 0.5117, 0.6478, 0.7842], ["Y", 0.5863, 0.0606, 0.7506], ["O", 0.489, 0.0441, 0.6305], ["O", 0.4855, 0.9645, 0.9575], ["N", 0.1885, 0.9186, 0.7833], ["O", 0.2816, 0.4968, 0.7738], ["O", 0.3529, 0.8415, 0.6757], ["O", 0.7403, 0.3101, 0.671], ["O", 0.2018, 0.8357, 0.9579], ["O", 0.8576, 0.6702, 0.6339], ["Al", 0.1821, 0.5569, 0.7934], ["O", 0.2196, 0.939, 0.8414], ["O", 0.2387, 0.2556, 0.8646], ["O", 0.0656, 0.5779, 0.7703], ["Y", 0.6969, 0.4797, 0.9323], ["O", 0.9087, 0.7043, 0.7705], ["O", 0.1338, 0.9234, 0.672], ["O", 0.7772, 0.2411, 0.8267], ["Al", 0.171, 0.6631, 0.9494], ["Al", 0.5223, 0.5897, 0.9007], ["Al", 0.1233, 0.1413, 0.6461], ["Al", 0.0795, 0.8617, 0.8166], ["Al", 0.5267, 0.881, 0.6843], ["O", 0.7651, 0.8362, 0.8692], ["O", 0.668, 0.7428, 0.7501], ["O", 0.1868, 0.0505, 0.7246], ["N", 0.6798, 0.0868, 0.8769], ["Al", 0.1485, 0.0419, 0.7621], ["N", 0.9862, 0.7262, 0.8863], ["Al", 0.9293, 0.2524, 0.8071], ["O", 0.9438, 0.4457, 0.6301], ["O", 0.5041, 0.1694, 0.7798], ["Al", 0.8278, 0.0144, 0.6501]]}, "definitions": "The barrier for holes is the channel's valence edge less the insulator's, and that for electrons is the insulator's conduction edge less the channel's. By our own rule, the glass's valence edge passes over one filled level for every 20 anions, which in oxides usually puts it 0.2 to 0.7 eV under the highest, and with nitrogen can put it further. Its conduction edge passes over up to as many empty levels that are spread over fewer than ten atoms.", "run_times": ["r²SCAN and HSE06 on the channel's crystal (4 atoms): 11 s on 16 vCPUs (Intel Xeon).", "melt, quench and vibrations of the glass with PET-MAD, 6 runs (129 atoms): 2,874 to 3,002 s each on 4 vCPUs (AMD EPYC).", "r²SCAN relaxation of the glass in the DFT code, 6 runs (129 atoms): 122 to 283 s each on 16 vCPUs (AMD EPYC).", "levels of the glass in the DFT code, once with HSE06 and twice with dielectric-dependent PBE0, 6 runs (129 atoms): 175 to 355 s each on 16 vCPUs (AMD EPYC).", "melt and quench of the insulator on the channel with PET-MAD, 10 runs (314 atoms): 881 to 1,999 s each on 16 vCPUs (AMD EPYC, Intel Xeon).", "r²SCAN relaxation of the stack in the DFT code, 10 runs (404 atoms): 421 to 1,087 s each on 16 vCPUs (Intel Xeon)."]}